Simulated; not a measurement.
{"formula": "PdSiSe3", "space_group": "C2/m", "property": "lattice thermal conductivity", "of": {"temperature_K": 300}, "method": {"name": "the phonons' Boltzmann equation with three-phonon, four-phonon and isotope scattering, and wave-like tunnelling between branches, on forces from r²SCAN+rVV10", "program": "The DFT code, phono3py 4.13 and FourPhonon 1.3, with our own scripts for the force constants", "known_error": "In our test of r²SCAN+rVV10 near 300 K on 14 crystals of layers or chains, and none of molecules, it was typically a factor of 1.4 from the measured value, and mostly too high."}, "notes": ["The crystal is taken as perfectly ordered, and any mixing of its elements on one kind of site, as in a solid solution, would usually lower the conductivity, and greatly if their masses differ widely.", "The conductivity is a mean over directions, for the perfect lattice as it is at 0 K, whether or not that survives to this temperature.", "The force constants were fitted to the forces in 142 randomly displaced supercells, with Born charges found by perturbation theory with r²SCAN.", "Across weak bonds the value is the least sure: in three layered crystals, other random supercells moved it by 11 to 24%, and the ratio of the best direction to the worst by up to 37%.", "The strongest bonds set the cubic forces' share, which says little of a loosely held atom.", "The carriers' medians are weighted by the heat that each mode carries, and that of the free path needn't be the product of the other two. These medians follow whichever modes still carry the heat, so more scattering can raise them.", "The carriers' speed along a direction is only its part that way, and the figures that name no direction are of the mean.", "Branches are counted from the lowest at each wavevector.", "The phonons' mesh has 1,190 wavevectors, and a listed mode's share of the heat is that of all its equivalent wavevectors together. The modes nearest Γ also stand for the longer waves that the mesh misses, so their shares, and those of the lowest frequencies, depend on the mesh.", "Tunnelling between branches is in the conductivity, and is left out of the shares of the heat and of the medians.", "The grains' walls are taken to scatter every phonon. The values by axis within one grain include tunnelling.", "An element's sites are numbered in the order in which the structure lists them.", "Wavevectors q are in the reciprocal axes of the conventional cell.", "The remaining notes are on the crystal's structure and ground state.", "The gap in r²SCAN+rVV10 is typically 20 to 30% too narrow, by our tests."], "caution": "The crystal's structure or ground state is in some doubt; see the notes after the results.", "structure": {"cell": {"a": 14.611, "b": 3.579, "c": 9.483, "beta": 105.62}, "sites": [["Pd", "4i", 0.1099, 0, 0.4717], ["Si", "4i", 0.4145, 0, 0.1965], ["Se", "4i", 0.1286, 0, 0.9604], ["Se", "4i", 0.321, 0, 0.3548], ["Se", "4i", 0.4242, 0, 0.7116]], "relaxed_in": "r²SCAN+rVV10", "starting_structure": "a calculated one from the Alexandria database"}, "values": {"conductivity_W_per_m_K": 8.7, "conductivity_by_axis_W_per_m_K": {"a": 1.0, "b": 24, "c": 1.2}, "isotopically_pure_conductivity_W_per_m_K": 9.2, "conductivity_in_100_nm_grains_W_per_m_K": 5.6, "conductivity_by_axis_within_one_100_nm_grain_W_per_m_K": {"a": 0.64, "b": 15, "c": 0.81}, "frequency_below_which_heat_is_carried_in_100_nm_grains_cm-1": {"50%": 69, "90%": 132}, "percent_of_heat_by_the_lowest_three_branches_in_100_nm_grains": 38, "lattice_thermal_diffusivity_mm2_per_s": 5.5, "isochoric_heat_capacity_MJ_per_m3_K": 1.58, "heat_carriers": {"median_free_path_nm": 41, "median_speed_km_per_s": 2.1, "median_lifetime_ps": 18, "percent_of_heat_capacity_that_carries_half_the_heat": 4.0}, "heat_carriers_along_the_best_direction": {"median_speed_km_per_s": 2.2, "median_lifetime_ps": 17, "percent_of_heat_capacity_that_carries_half_the_heat": 3.7}, "heat_carriers_along_the_worst_direction": {"median_speed_km_per_s": 0.89, "median_lifetime_ps": 28, "percent_of_heat_capacity_that_carries_half_the_heat": 0.38}, "frequency_below_which_heat_is_carried_cm-1": {"50%": 57, "90%": 126}, "percent_of_heat_by_frequency_cm-1": {"0 to 20": 8, "20 to 40": 24, "40 to 60": 23, "60 to 80": 12, "80 to 100": 13, "100 to 120": 9, "120 to 140": 5, "140 to 160": 3, "over 160": 4}, "percent_of_heat_by_branch": {"1": 13, "2": 20, "3": 16, "4": 8, "5": 7, "6": 5, "7 to 30": 31}, "modes_that_carry_the_most_heat": [{"branch": 3, "at": "q = (1/5, 1/17, 0)", "equivalent_wavevectors": 4, "frequency_cm-1": 27, "speed_km_per_s": 4.2, "lifetime_ps": 63, "percent_of_heat": 1.5}, {"branch": 3, "at": "q = (0, 1/17, 0)", "equivalent_wavevectors": 2, "frequency_cm-1": 26, "speed_km_per_s": 4.4, "lifetime_ps": 66, "percent_of_heat": 1.1}, {"branch": 3, "at": "q = (1/5, 1/17, −1/7)", "equivalent_wavevectors": 4, "frequency_cm-1": 28, "speed_km_per_s": 4.1, "lifetime_ps": 48, "percent_of_heat": 1.1}, {"branch": 3, "at": "q = (0, 1/17, 1/7)", "equivalent_wavevectors": 4, "frequency_cm-1": 29, "speed_km_per_s": 4.0, "lifetime_ps": 43, "percent_of_heat": 0.9}, {"branch": 3, "at": "q = (2/5, 1/17, −1/7)", "equivalent_wavevectors": 4, "frequency_cm-1": 30, "speed_km_per_s": 3.7, "lifetime_ps": 44, "percent_of_heat": 0.6}, {"branch": 3, "at": "q = (2/5, 1/17, 0)", "equivalent_wavevectors": 4, "frequency_cm-1": 30, "speed_km_per_s": 3.6, "lifetime_ps": 45, "percent_of_heat": 0.6}, {"branch": 3, "at": "q = (1/5, 1/17, 1/7)", "equivalent_wavevectors": 4, "frequency_cm-1": 30, "speed_km_per_s": 3.6, "lifetime_ps": 37, "percent_of_heat": 0.5}, {"branch": 2, "at": "q = (0, 1/17, 0)", "equivalent_wavevectors": 2, "frequency_cm-1": 11, "speed_km_per_s": 2.4, "lifetime_ps": 94, "percent_of_heat": 0.5}], "heat_capacity_weighted_anharmonic_linewidth_percent_of_frequency": 0.73, "cubic_forces_at_classical_thermal_displacements_percent_of_harmonic": 17, "four_phonon_percent_of_heat_carrying_phonons_scattering": 14, "tunnelling_percent_of_conductivity": 1}, "ground_state": {"method": "r²SCAN+rVV10", "program": "dft", "energy_above_hull_meV_per_atom": 0, "magnetic_order": "none"}, "notes_on_the_results": {"notes": ["The conductivity would be 27% higher without four-phonon scattering, and 21% lower in the relaxation-time approximation.", "Our own correction for the longest sound waves, which phono3py's mesh samples poorly, gives 4% of the conductivity.", "By the fitted force constants, the lowest optical mode at Γ is 35 cm⁻¹, with 73% of its kinetic energy on Se (38% on Se3 and 31% on Se2) and 25% on Pd; and the lowest mode of the waves that double the cell, at the zone-boundary point q = (1, 0, 0), is 15 cm⁻¹, moving the atoms mostly along c, with 64% of its kinetic energy on Se (22% on Se1 and 21% on Se3) and 29% on Pd. Under 40 cm⁻¹ the fit can be off by tens of cm⁻¹, and can hide a weak instability. A mode can be low because its atoms are heavy, so these shares needn't show which atom is held most loosely.", "A separate calculation of its harmonic spectrum, by frozen waves, found no imaginary mode at its own wavevectors.", "The remaining notes are on the crystal's structure and ground state.", "The crystal's relaxation moved far from the starting structure."]}, "run_times": {"this_property": ["Drawing of randomly displaced supercells: 1 s on 4 vCPUs (AMD EPYC).", "r²SCAN+rVV10 single point, 128 runs: from 10 s (30 atoms, 12 k-points) to 38 s (50 atoms, 18 k-points) on 16 vCPUs (AMD EPYC), summing to 37 min.", "r²SCAN+rVV10 single point, 18 runs (30 atoms, 2×2×2 k-mesh): 22 to 28 s each on 4 vCPUs (AMD EPYC), summing to 7.7 min.", "r²SCAN DFPT permittivity and Born charges with their ground state (10 atoms, 120 k-points, further k-points of its own for the field's response): 42 s on 16 vCPUs (AMD EPYC).", "phono3py and FourPhonon, phonon Boltzmann transport with three-phonon scattering and randomly sampled four-phonon processes, after a fit of force constants to given forces (10 atoms, 1,190 three-phonon q-points): 11 min on 16 vCPUs (AMD EPYC).", "Together these used 13 vCPU-hours."]}}